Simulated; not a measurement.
{"formula": "SrO", "space_group": "P6_3/mmc", "property": "spin–orbit splittings at the band edges", "method": {"name": "r²SCAN with spin–orbit coupling", "program": "dft", "known_error": "In our tests on 11 semiconductors with no atom heavier than tellurium, r²SCAN's split-off energies were typically 5% under the measured ones (in Carrier and Wei, arXiv:cond-mat/0403409), while its gaps are usually too narrow, and its spin splittings have had only one test against measurement (Sakano et al., arXiv:1205.3005)."}, "notes": ["The bands, and so the gap, were made self-consistent with spin–orbit coupling, with no atom moved.", "The crystal has an inversion, which with time reversal keeps every level twofold, so no band's spins are split.", "The remaining notes are on the crystal's structure and ground state.", "The gap in r²SCAN is typically 20 to 30% too narrow, by our tests."], "values": {"r²SCAN_gap_without_the_coupling_eV": 3.54, "r²SCAN_gap_with_the_coupling_eV": 3.54, "valence_top_at": "Γ", "conduction_bottom_at": "M", "valence_spin_splitting_meV": 0, "valence_spin_splitting_coefficient_α_eV_Å": 0, "conduction_spin_splitting_meV": 0, "conduction_spin_splitting_coefficient_α_eV_Å": 0}, "measured": ["Measured on SrO (Fm-3m): band gap 6.0 eV.", "Measured on SrO (phase not stated): band gap 5.7 eV (indirect, approximate)."], "structure": {"cell": {"a": 3.547, "c": 6.209}, "sites": [["Sr", "2c", "1/3", "2/3", 0.25], ["O", "2a", 0, 0, 0]], "relaxed_in": "r²SCAN", "starting_structure": "a calculated one from the Open Quantum Materials Database"}, "ground_state": {"method": "r²SCAN", "program": "dft", "energy_above_hull_meV_per_atom": 91, "magnetic_order": "none"}, "notes_on_the_results": {"notes": ["Without the coupling, neither edge is a threefold level that lies clear of the other bands, so no split-off energy is given.", "The remaining notes are on the crystal's structure and ground state.", "The crystal lies 91 meV per atom above another structure of this formula, a measured one (COD 7200689) in space group Fm-3m."]}, "run_times": {"this_property": ["r²SCAN+SOC single point with band energies (4 atoms, 196 k-points, with a search for the band edges over many further k-points): 7 s on 4 vCPUs (AMD EPYC)."]}}